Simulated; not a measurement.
{"formula": "KMo3O9", "space_group": "C2/m", "property": "relaxed structure and ground state", "method": {"name": "MS2", "program": "VASP 6.6.1", "in_general": "The crystal is relaxed with density functional theory in VASP, a plane-wave PAW code, using MS2, a meta-GGA functional, with spin. DFT starts from a learned potential's guess (PET-MAD or PET-OMat) where that lies near the starting structure, and from the starting structure too where the guess goes far. A few collinear magnetic orders are tried wherever a moment survives, and the relaxation keeps the starting symmetry unless such an order lowers it. All this is at 0 K, for perfectly ordered crystals, without zero-point energy, spin–orbit coupling, a Hubbard U or long-range dispersion forces. VASP gives the energies, forces and stresses, and our own optimiser moves the atoms and the cell, with the stress corrected for the finite cutoff. In our tests, runs on one structure settled in states up to 0.17 eV per atom apart, and volumes were up to 8% too small."}, "values": {"volume_Å3_per_atom": 13.96, "density_g_per_cm3": 4.31, "formation_energy_eV_per_atom": -2.018, "band_gap_eV": 0.76, "least_direct_gap_eV": 0.79, "magnetic_order": "none"}, "structure": {"cell": {"a": 14.826, "b": 7.672, "c": 6.388, "beta": 92.55}, "sites": [["K", "4i", 0.1944, 0, 0.8379], ["Mo", "4i", 0.3798, 0, 0.3619], ["Mo", "8j", 0.0586, 0.2399, 0.2672], ["O", "4g", 0, 0.2409, 0], ["O", "4i", 0.0377, 0, 0.2955], ["O", "4i", 0.2803, 0, 0.4853], ["O", "4i", 0.351, 0, 0.1011], ["O", "4i", 0.4621, 0, 0.6938], ["O", "8j", 0.0811, 0.2622, 0.588], ["O", "8j", 0.1673, 0.2375, 0.2009]], "relaxed_in": "MS2", "starting_structure": "a measured one from the Crystallography Open Database", "before_relaxation": {"space_group": "C2/m", "cell": {"a": 14.299, "b": 7.737, "c": 6.394, "beta": 92.62}, "sites": [["K", "4i", 0.183, 0, 0.8351], ["Mo", "4i", 0.377, 0, 0.3594], ["Mo", "8j", 0.0601, 0.2396, 0.269], ["O", "4g", 0, 0.2415, 0], ["O", "4i", 0.0401, 0, 0.2951], ["O", "4i", 0.2739, 0, 0.4824], ["O", "4i", 0.3473, 0, 0.0967], ["O", "4i", 0.4615, 0, 0.6897], ["O", "8j", 0.0835, 0.2622, 0.5911], ["O", "8j", 0.1726, 0.2412, 0.2037]]}}, "measured": ["Measured at an unlisted temperature: a = 14.299 Å, b = 7.737 Å, c = 6.394 Å and β = 92.62° (Zeitschrift für Naturforschung B 32, 365, 1977; COD 7221173). The relaxed volume is 2.7% larger. In the measured cell, the relaxed fractional coordinates put every atom within 0.17 Å of its measured place."], "notes_on_the_results": {"notes": ["Relaxed KMo₃O₉: space group C2/m, 26 atoms in the primitive cell, 13.96 Å³ per atom, 4.31 g/cm³", "Neighbours: K has 8 O at 2.64 to 3.03 Å [1 more O at 3.51 Å]. Mo1 has 6 O (2 at 1.70, 2 at 1.94 and 2 at 2.39 to 2.40 Å, the nearest two 106° apart) [MoO₆ octahedron, uneven bonds, angles 71 to 106°]. Mo2 has 6 O at 1.68 to 2.31 Å [MoO₆ octahedron, uneven bonds, angles 73 to 101°]. O1 and O2 have 2 Mo at 1.88 Å (157 to 180° apart). O3 and O4 have 1 Mo at 1.70 Å and 1 K at 2.64 to 2.81 Å. O5 has 4 Mo (2 at 2.04, 1 at 2.39 and 1 at 2.40 Å, the nearest two 157° apart). O6 has 3 Mo (1 at 1.94, 1 at 2.07 and 1 at 2.31 Å) and 1 K at 3.03 Å. O7 has 1 Mo at 1.68 Å and 2 K at 2.89 and 2.99 Å. The shortest Mo–Mo distance is 3.20 Å and K–Mo 3.93 Å.", "Formation energy: −2.018 eV per atom, from bcc K (space group Im-3m), bcc Mo (space group Im-3m) and O₂ molecules.", "Magnetism: no moments. No lower state came from starting with parallel or opposed spins.", "Band gap (MS2): 0.76 eV, indirect, from the zone-boundary point k = (0.5, 0.5, 0) to a point near k = (0, 0.5, 0.33). The least direct gap is 0.79 eV, at the zone-boundary point k = (0.5, 0.5, 0). Here k is in the reciprocal axes of the conventional cell."]}, "run_times": {"this_calculation": ["The learned potential PET-MAD, first guess at the structure, which DFT may not use (26 atoms): 11 s on 4 vCPUs (Intel Xeon).", "VASP, MS2 single point, 3 runs (26 atoms, 18 k-points, light settings): from 5.7 min to 15 min (spin-polarised) on 4 vCPUs, summing to 29 min.", "VASP, MS2 single point (26 atoms, 60 k-points): 5.6 min on 16 vCPUs (AMD EPYC).", "The learned potential PET-OMat, finite-difference Hessian to precondition DFT's relaxation (26 atoms): 13 s on 4 vCPUs (Intel Xeon).", "VASP, MS2 relaxation (26 atoms, 18 k-points, 5 steps): 15 min on 16 vCPUs (Intel Xeon).", "VASP, MS2 single point with band energies (26 atoms, 60 k-points, bands at 171 k-points): 38 min on 16 vCPUs (AMD EPYC).", "Together these used 17 vCPU-hours."]}}